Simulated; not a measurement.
{"formula": "C13H10NO2P", "space_group": "C2", "property": "refractive index and optical absorption", "method": {"name": "r²SCAN+rVV10 by independent particles, moved to HSE06's gap, without excitons, local fields, phonons or spin–orbit coupling", "program": "dft", "known_error": "In our tests on three crystals of molecules or rare-gas atoms the refractive index was 6 to 9% too high, partly because their relaxed cells are denser than the measured ones."}, "notes": ["Local fields, which are strong in a molecule or a molecular ion, would lower the index most along its bonds, and can halve the birefringence, though they hardly changed a carbonate's.", "The onsets rest on HSE06's gap, which is too narrow in such crystals, and leave out excitons, which lower a real edge and so take back much of that error, or reverse it. In our two tests, that gap lay 0.3 and 0.4 eV above the measured edge of absorption.", "Coordinates of k are in the reciprocal axes of the conventional cell.", "The remaining notes are on the crystal's structure and ground state.", "In a crystal of molecules, the gap in r²SCAN+rVV10 was typically 35 to 45% narrower than by G₀W₀ in our tests."], "structure": {"cell": {"a": 16.283, "b": 8.394, "c": 8.261, "beta": 96.28}, "sites": [["C", "4c", 0.0054, 0, 0.2801], ["C", "4c", 0.0378, 0.2761, 0.7363], ["C", "4c", 0.0563, 0.1145, 0.7526], ["C", "4c", 0.0435, 0.3198, 0.3099], ["C", "4c", 0.0742, 0.4852, 0.3387], ["C", "4c", 0.0872, 0.0442, 0.3254], ["C", "4c", 0.1056, 0.205, 0.3383], ["C", "4c", 0.1216, 0.7049, 0.9136], ["C", "4c", 0.1586, 0.7591, 0.063], ["C", "4c", 0.1622, 0.7197, 0.7746], ["C", "4c", 0.2222, 0.3424, 0.0621], ["C", "4c", 0.2367, 0.8285, 0.0753], ["C", "4c", 0.2407, 0.7885, 0.787], ["H", "4c", 0.01, 0.8747, 0.7275], ["H", "4c", 0.0853, 0.3668, 0.7567], ["H", "4c", 0.0605, 0.6523, 0.9028], ["H", "4c", 0.1194, 0.077, 0.7885], ["H", "4c", 0.1345, 0.9542, 0.3524], ["H", "4c", 0.1262, 0.7471, 0.1701], ["H", "4c", 0.1323, 0.6802, 0.6577], ["H", "4c", 0.1612, 0.3959, 0.0527], ["H", "4c", 0.1901, 0.5885, 0.4064], ["H", "4c", 0.2352, 0.3699, 0.8073], ["P", "4c", 0.203, 0.3023, 0.3871], ["O", "4c", 0.0326, 0.6061, 0.3252], ["O", "4c", 0.2459, 0.7598, 0.4583], ["N", "4c", 0.1584, 0.4829, 0.3835]], "relaxed_in": "r²SCAN+rVV10", "starting_structure": "a measured one from the Crystallography Open Database"}, "values": {"refractive_index_at_long_wavelengths": 1.78, "electronic_permittivity": 3.17, "refractive_index_at_589_nm": 1.83, "refractive_index_at_589_nm_by_polarisation": {"at 4° from c": 1.72, "along b": 1.83, "nearly perpendicular to the bc plane": 1.94}, "birefringence_at_long_wavelengths": 0.194, "birefringence_at_589_nm": 0.217, "abbe_number": 22, "onset_of_direct_absorption_at_1_per_μm_eV": 4.46, "onset_above_band_gap_eV": 0.08, "onset_of_direct_absorption_at_10_per_μm_eV": 4.84, "direct_absorption_at_589_nm_per_μm": 0, "efficiency_of_an_ideal_solar_cell_0.5_μm_thick_by_direct_absorption_percent": 0.0}, "ground_state": {"method": "r²SCAN+rVV10", "program": "dft", "energy_above_hull_meV_per_atom": 202, "magnetic_order": "none"}, "notes_on_the_results": {"notes": ["Every transition is moved up by 0.75 eV, which makes the least direct gap 4.38 eV, as in HSE06. That is also its band gap, to within 0.02 eV.", "The transition across r²SCAN+rVV10's least direct gap, at the zone-boundary point k = (0.5, 0.5, −0.5), is weak: its Kane energy 2|p|²/m is 0.01 eV, as a mean over polarisations. The first transition at that point whose mean Kane energy is 1 eV or more lies 0.83 eV higher.", "Some polarisation reaches 1 per μm at 4.42 eV, and at 4.63 eV all of them do, a spread of 0.21 eV. The first polarisation lies at 21° from c and the last at 23° from c, 44° apart.", "Up to 11 eV, the mean ε₂, smoothed by 0.1 eV, has peaks of 6.5 at 5.5 eV, 0.94 at 7.6 eV and 1.2 at 8.7 eV."]}, "run_times": {"this_property": ["HSE06 single point with band energies (54 atoms, 15 k-points, bands at 5 k-points): 45 s on 16 vCPUs (AMD EPYC).", "r²SCAN+rVV10 single point with independent-particle optics (54 atoms, 36 k-points, 218 bands, k·p interpolation between the k-points): 52 s on 16 vCPUs (AMD EPYC).", "r²SCAN+rVV10 single point with independent-particle optics (54 atoms, 36 k-points, 1 k-point for the optics, 83 empty bands): 44 s on 16 vCPUs (AMD EPYC).", "Together these used 38 vCPU-minutes."]}}